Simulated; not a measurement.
{"formula": "SrGeWO6", "space_group": "P312", "property": "surface energy and band edges", "of": {"face": "(1 1 -2 0)", "termination": "2 O, with O at 0.41 Å beneath it as cut"}, "method": {"name": "r²SCAN on a slab", "program": "dft"}, "notes": ["The cut breaks 4.2 Ge–O (1.90 Å), 4.2 Sr–O (2.55 Å) and 4.2 W–O (1.92 Å) bonds per nm², for the two new faces together.", "The slab is bare and stoichiometric. A learned potential (PET-OMat) chose its cut and starting positions, from which r²SCAN relaxed it.", "The values leave out spin–orbit coupling.", "The remaining notes are on the crystal's structure and ground state.", "In a wide-gap oxide of Ti, V, Nb, Ta, Mo or W, the gap in r²SCAN is typically 0 to 15% below the measured edge of absorption, by our tests."], "caution": "Some of these results are doubtful; see the notes after them.", "structure": {"cell": {"a": 5.102, "c": 5.355}, "sites": [["Sr", "1a", 0, 0, 0], ["Ge", "1d", "1/3", "2/3", 0.5], ["W", "1f", "2/3", "1/3", 0.5], ["O", "6l", 0.0035, 0.3885, 0.6994]], "relaxed_in": "r²SCAN", "starting_structure": "a calculated one from the Open Quantum Materials Database", "slab": {"atoms": 36, "thickness_A": 10.2, "surface_cell": {"a": 5.36, "b": 8.84, "gamma": 90.0}}}, "values": {"surface_energy_J_per_m2": null, "ionisation_energy_eV": null, "electron_affinity_eV": null}, "ground_state": {"method": "r²SCAN", "program": "dft", "energy_above_hull_meV_per_atom": 90, "magnetic_order": "none"}, "notes_on_the_results": {"notes": ["More than 3.5 Å below the face, neighbouring atoms move 0.9 Å against each other as the slab relaxes, so it may no longer be a piece of this crystal. So its figures are unreliable, and none is given as a value."], "on_the_method": {"known_error": "None applies, since it gives no value."}}, "run_times": {"this_property": ["The learned potential PET-OMat, first guess at the structure, which DFT may not use (9 atoms): 8 s on 4 vCPUs (Intel Xeon).", "The learned potential PET-OMat, screening and relaxations of candidate slabs, 4 runs (at most 128 atoms): from 93 s (1 face) to 9.1 min (13 faces) on 16 vCPUs (AMD EPYC), summing to 15 min.", "r²SCAN relaxation in a fixed cell, 7 runs (cell with vacuum): from 32 s (36 atoms, 6 k-points, 11 steps) to 1.9 min (54 atoms, 6 k-points, 11 steps) on 16 vCPUs, summing to 7.6 min.", "r²SCAN single point, 11 runs: from 17 s (36 atoms, 12 k-points, cell with vacuum) to 3.2 min (45 atoms, 88 k-points, cell with vacuum) on 16 vCPUs, summing to 8.8 min.", "r²SCAN single point, 6 runs: from 8 s (9 atoms, 120 k-points) to 26 s (54 atoms, 4 k-points, cell with vacuum) on 4 vCPUs (AMD EPYC), summing to 1.8 min.", "r²SCAN single point with band energies, 3 runs (cell with vacuum): from 58 s (54 atoms, 12 k-points, bands at 22 k-points) to 1.8 min (81 atoms, 9 k-points, bands at 16 k-points) on 16 vCPUs (Intel Xeon), summing to 4.4 min.", "r²SCAN single point with band energies (9 atoms, 4×4×4 k-mesh, bands at 1 k-point): 8 s on 4 vCPUs (AMD EPYC).", "HSE06 single point with band energies (9 atoms, 4×4×4 k-mesh, bands at 1 k-point): 17 s on 16 vCPUs (AMD EPYC).", "HSE06 single point, 3 runs (cell with vacuum): from 59 s (54 atoms, 4 k-points) to 1.8 min (54 atoms, 6 k-points) on 16 vCPUs, summing to 3.9 min.", "Together these used 11 vCPU-hours.", "These runs were for 5 cuts of its faces together."]}}